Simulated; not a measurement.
{"formula": "Ag5(PO4)Se", "space_group": "P4/nmm", "property": "point defect", "of": {"defect": "Cl on O's site"}, "method": {"name": "HSE06 supercell at one k-point, with the atoms held where r²SCAN left them after a search in PBEsol, and corrected for its size", "program": "VASP 6.6.1, with our DFT code for the band gap and the permittivities, and pydefect 0.10.1 for the correction"}, "notes": ["Charges from +1 to −1 were calculated, in a supercell of 66 atoms whose images lie 9.7 Å apart. There, at one mean-value k-point, away from Γ, VASP relaxed eleven defect structures with PBEsol, and then, with r²SCAN, the best at each charge that the defect held. A relaxation stops, often at its first step in the second functional, once it is predicted to gain under 4 meV more in the first or 8 meV in the second, and that gain is counted. One that runs out of steps may have up to 50 meV left. The size correction (after Kumagai and Oba) uses a static permittivity of 10.4 to 15.1 by axis.", "Only the nearest neighbours are listed, so longer bonds may be left out.", "A shallow level's depth isn't the hybrid's own, since the model takes its mass and permittivity from the study in r²SCAN.", "The remaining notes are on the crystal's structure and ground state.", "r²SCAN puts Cu's and Ag's filled d levels too high, so such a compound's gap is typically 0.8 to 1.5 eV too narrow, and can close."], "caution": "Some of these results are doubtful; see the notes after them.", "values": {"host_band_gap_eV": 1.35, "stable_charges": [1, 0], "further_charges_may_be_stable": true, "transition_levels": [{"charges": "+1/0", "above_valence_band_eV": 1.33, "below_conduction_band_eV": 0.02, "kind": "shallow donor"}]}, "structure": {"origin_choice": 2, "cell": {"a": 6.872, "c": 7.29}, "sites": [["Ag", "2c", 0.25, 0.25, 0.0308], ["Ag", "8j", 0.032, 0.032, 0.3053], ["P", "2a", 0.75, 0.25, 0], ["O", "8i", 0.25, 0.5656, 0.8775], ["Se", "2c", 0.25, 0.25, 0.5082]], "relaxed_in": "r²SCAN", "starting_structure": "a calculated one from the Materials Project"}, "ground_state": {"method": "r²SCAN", "program": "our DFT code", "energy_above_hull_meV_per_atom": 0, "magnetic_order": "none"}, "notes_on_the_results": {"notes": ["VASP then ran HSE06 on two of the defect's structures and on the perfect cell, with the atoms held. Those are the states that were stable in r²SCAN or might become so, and the hybrid hasn't tested any other charge. The valence-band top is the perfect cell's highest level, moved by r²SCAN's step from its k-point to the true top, and the gap of 1.4 eV is HSE06's by our DFT code.", "As the Fermi level rises through the gap, the defect's charge goes from +1 to 0. (+1/0) is shallow: no deeper state of its electron was found, and a hydrogen-like model with a calculated band mass of 0.29 free-electron masses binds it by roughly 0.023 eV. No negative state was found to be stable in the gap.", "Counting from the valence-band top, the study from r²SCAN's energies, in the same gap, has (+1/0) shallow, about 0.023 eV from the conduction-band bottom by a hydrogen-like model.", "At a charge of +1, it has 1 P at 2.11 Å and 3 Ag at 2.68 to 2.74 Å, where O had 1 P at 1.55 Å and 3 Ag at 2.36 to 2.44 Å, and lies 0.3 Å off the site.", "In HSE06 some of the charge is in a band at a charge of 0, so that state is left out.", "At a charge of −1 the extra electrons spread widely from each of the search's usual starting structures that settled in PBEsol, whose conduction band lies too low. So three distorted starting structures were relaxed again at a k-point where that band lies 0.51 eV higher. None gave a settled structure with those electrons localised in the gap. A DX centre isn't ruled out.", "These further numbers aren't settled. A state at a charge of 0 isn't counted, since some of the charge is in a band. If it is counted, then by HSE06's own states, at +1 and 0, (+1/0) lies 0.47 eV inside the conduction band. The energy of so spread an electron depends on the cell. At its one k-point, the perfect crystal's lowest empty level lies 0.67 eV above the conduction-band bottom, and the electron gains up to 0.13 eV by exchange with itself."], "on_the_method": {"known_error": "Twenty donors' levels were 0.13 eV from measured ones on average, but the eight deeper than 0.1 eV were 0.3 off and the worst 1.2."}}, "run_times": {"this_property": ["Our DFT code, r²SCAN single point (22 atoms, 36 k-points): 24 s on 4 vCPUs (Intel Xeon).", "Our DFT code, HSE06 single point with band energies (22 atoms, 54 k-points, bands at 1 k-point): 3.4 min on 16 vCPUs (Intel Xeon).", "Our DFT code, r²SCAN single point with band energies (22 atoms, 54 k-points, bands at 4 k-points): 37 s on 4 vCPUs (Intel Xeon).", "Our DFT code, r²SCAN DFPT Γ-point phonons, permittivity and Born charges with their ground state (22 atoms, 5×5×5 k-mesh, 8×8×8 k-mesh for the density and further k-points of its own for the field's response): 18 s on one H100 GPU.", "pydefect, finite-size charge corrections, 11 runs: 2 to 3 s each on 4 vCPUs, summing to 23 s.", "Its runs, timed or not, include those on the perfect crystal, and the semilocal search for the defect's structures."]}}